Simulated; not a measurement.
{"material": "Ir(001) on LaAlO₃(10−10) (rhombohedral perovskite structure)", "family": "metal films on oxides and halides", "design": {"metal": "Ir(001)", "substrate": "LaAlO3(10-10)"}, "interface": "Ir(001) on LaAlO₃(10−10) (rhombohedral perovskite structure)", "metal_structure": "fcc", "model": "A clean film on a clean face, at 0 K. It is strained to a common cell with at least six of its atoms to a layer, and never to a smaller one or a multiple of that, even where the two lattices match, so it usually meets the face at many different sites. The work of adhesion is the work to part them, or twice the metal's surface energy if that is less. The contact angle follows from it by the Young–Dupré equation.", "method": "r²SCAN+rVV10 with PAW at 450 eV, in the DFT code. The learned potential PET-MAD searched for the face's reconstruction and the film's placing, and DFT relaxed the lowest that it found, with the ceramic's lower half held and the film's outer layers rigid. There is no dipole correction. Each material's crystal and surface energy, and an insulator's band edges, were calculated once beforehand, and aren't among this design's timed runs.", "check_against_measurements": {"summary": "The work of adhesion was compared with published wetting, mostly read at second hand (Harding 1970, Ogino 1973, Li 1992, Gladkikh 2015, and others). Nearly all is of liquid drops, whose works were divided by 0.78, the median ratio of the liquids' measured tensions to the calculated surface energies. On 46 pairs, changes were 0.73 J/m² off, against 0.84 for predicting none, but changes of substrate alone were no better than predicting none, and Fe, Co and Ni on silica came out about 1 J/m² too low. So the least change is supported only for a change of metal. A single contact angle, fitted to all pairs, does better, at 0.60. Pairs that reacted in the laboratory were left out, though some are allowed here, such as Ti on MgO. The angle was not scored, and the height and the barrier are unchecked. Three pairs that were found later, on Y₂O₃ and BaTiO₃, were missed by 0.4 to 0.6 J/m², and leave those figures nearly as they are. Only 16 of the listed crystals were compared, so the rest are unchecked, as are films of Sb, Bi and compounds.", "properties": {"work of adhesion": {"bar": "missed, with an error in a change of 0.73 J/m² where at most 0.45 was allowed, and 73% of signs right where 80% were needed", "least_change_taken_as_resolved": "0.8 J/m²"}}, "failed": {"a work of adhesion's change between two substrates": "an error in a change of 0.68 J/m², against a bar of 0.45 and 0.60 for predicting no change"}}, "caution": "Some of these results are doubtful; see the notes after them.", "work_of_adhesion_J_per_m2": 1.36, "work_to_part_J_per_m2": 1.36, "work_to_part_before_sides_relax_J_per_m2": 1.8, "work_to_part_by_PET_MAD_J_per_m2": 0.72, "given_back_as_sides_relax_J_per_m2": {"film": 0.06, "ceramic": 0.38}, "contact_angle_degrees": 128, "metal_surface_energy_J_per_m2": 3.55, "ceramic_surface_energy_mean_of_both_faces_J_per_m2": 1.86, "first_layer_above_highest_ceramic_atom_angstrom": 1.59, "first_layer_to_nearest_ceramic_atom": {"Ir–O": {"least_angstrom": 2.07, "mean_angstrom": 2.91, "film_atoms": 10, "film_atoms_near_the_least": 3, "near_means_within_angstrom": 0.35}, "Ir–La": {"least_angstrom": 3.02, "mean_angstrom": 3.58, "film_atoms": 10, "film_atoms_near_the_least": 4, "near_means_within_angstrom": 0.35}, "Ir–Al": {"least_angstrom": 3.15, "mean_angstrom": 3.74, "film_atoms": 10, "film_atoms_near_the_least": 4, "near_means_within_angstrom": 0.35}}, "in_the_top_angstrom_of_a_cell_of_the_bare_face": "2 O and 2 La", "area_angstrom2": 70.0, "film_principal_strains": [-0.0128, -0.0353], "angle_as_laid_between_film_shortest_in_plane_bond_and_face_shortest_repeat_degrees": 0.0, "k_mesh": [5, 2, 1], "electron_barrier_with_HSE06_edges_eV": 2.64, "ceramic_HSE06_gap_on_its_mesh_eV": 5.29, "barrier_range_over_the_middle_atoms_eV": 0.45, "barrier_definition": "The bulk's HSE06 conduction edge, lined up on the electrostatic potential at the slab's middle atoms, less the slab's r²SCAN+rVV10 Fermi level. The range is the span of those atoms' line-ups. That span is between single sites of a thin, relaxed slab, and isn't the mean's error. In 173 test designs the innermost atoms alone moved the mean by at most about 0.25 eV.", "bulk_HSE06_and_r2SCAN_edges_seconds_on_16_CPUs": 36, "crystals": ["LaAlO₃ is indexed in R-3c, with a = 5.353 Å, c = 13.077 Å, as DFT relaxed it. It started from the Crystallography Open Database's entry 1521190, which PET-MAD relaxed first."], "structure_relaxed_by_PET_MAD": {"cell_angstrom": [[-2.028, 4.954, 0.0], [-12.102, -4.954, 0.0], [0.0, 0.0, 28.339]], "elements": ["O", "O", "O", "La", "La", "Al", "Al", "O", "O", "O", "O", "O", "O", "La", "La", "Al", "Al", "O", "O", "O", "O", "O", "O", "La", "La", "Al", "Al", "O", "O", "O", "O", "O", "O", "La", "La", "Al", "Al", "O", "O", "O", "O", "O", "O", "La", "La", "Al", "Al", "O", "O", "O", "O", "O", "O", "La", "La", "Al", "Al", "O", "O", "O", "Ir", "Ir", "Ir", "Ir", "Ir", "Ir", "Ir", "Ir", "Ir", "Ir", "Ir", "Ir", "Ir", "Ir", "Ir", "Ir", "Ir", "Ir", "Ir", "Ir", "Ir", "Ir", "Ir", "Ir", "Ir", "Ir", "Ir", "Ir", "Ir", "Ir", "Ir", "Ir", "Ir", "Ir", "Ir", "Ir", "Ir", "Ir", "Ir", "Ir"], "positions_angstrom": [[-9.143, -3.412, 5.501], [-4.887, 3.45, 5.5], [-2.165, 1.704, 6.619], [-9.204, 1.975, 6.414], [-1.154, -0.43, 6.414], [-4.099, -1.662, 6.667], [-12.167, 0.79, 6.666], [-8.427, -0.256, 6.62], [-12.676, -0.862, 6.94], [-5.618, -0.837, 6.94], [-6.52, 1.701, 7.312], [-11.534, -3.302, 7.31], [-11.018, 1.032, 8.05], [-4.028, 1.285, 8.011], [-10.05, -1.262, 8.011], [-1.026, 2.49, 7.869], [-7.066, -0.016, 7.87], [-3.108, -1.03, 8.05], [-7.554, -1.738, 8.636], [-2.582, 3.373, 8.636], [-1.46, 0.888, 8.992], [-8.498, 0.82, 8.993], [-5.961, 0.223, 9.473], [-11.146, -4.558, 9.594], [-7.12, 2.866, 9.595], [-10.082, 1.654, 9.596], [-2.006, -0.817, 9.596], [-12.173, -1.861, 9.473], [-4.518, 2.408, 10.194], [-9.612, -2.408, 10.194], [-10.572, 0.051, 10.488], [-3.472, -0.019, 10.503], [-2.982, 4.352, 11.182], [-7.979, -0.378, 11.003], [-1.983, 2.078, 11.073], [-5.04, 0.836, 11.078], [-11.136, -1.656, 11.063], [-7.135, -2.696, 11.125], [-11.632, -3.359, 11.65], [-6.643, 1.637, 11.633], [-5.537, -0.75, 11.969], [-12.59, -0.89, 11.952], [-10.125, -1.427, 12.766], [-3.074, -1.187, 12.718], [-11.148, 1.216, 12.578], [-14.104, -0.028, 12.756], [-6.043, -2.467, 12.713], [-4.125, 1.473, 12.72], [-8.641, 0.785, 13.284], [-1.506, 0.881, 13.364], [-2.444, 3.319, 13.689], [-7.498, -1.636, 13.567], [-6.749, 2.698, 13.977], [-12.073, -2.125, 14.276], [-6.054, 0.473, 14.224], [-8.95, -0.788, 13.955], [-2.912, 1.664, 14.138], [-10.882, -4.232, 13.993], [-3.793, 0.348, 14.969], [-9.892, -0.911, 15.406], [-14.957, -1.536, 17.036], [-12.568, -0.563, 17.108], [-10.124, 0.472, 17.004], [-7.665, 1.427, 17.062], [-17.37, -2.532, 17.076], [-15.915, 0.986, 17.041], [-13.556, 1.916, 17.134], [-11.111, 2.879, 16.999], [-8.711, 3.93, 17.064], [-18.36, -0.062, 16.95], [-16.668, -0.776, 18.945], [-14.256, 0.193, 19.002], [-11.808, 1.192, 18.959], [-9.427, 2.173, 18.905], [-6.984, 3.192, 18.939], [-15.653, -3.264, 18.945], [-13.243, -2.276, 18.985], [-10.81, -1.281, 18.968], [-8.391, -0.29, 18.966], [-5.957, 0.693, 18.954], [-14.951, -1.532, 20.921], [-12.53, -0.541, 20.921], [-10.11, 0.45, 20.921], [-7.689, 1.441, 20.921], [-17.371, -2.522, 20.921], [-15.965, 0.946, 20.921], [-13.544, 1.936, 20.921], [-11.124, 2.927, 20.921], [-8.703, 3.918, 20.921], [-18.385, -0.045, 20.921], [-16.668, -0.788, 22.839], [-14.248, 0.202, 22.839], [-11.827, 1.193, 22.839], [-9.406, 2.184, 22.839], [-6.986, 3.175, 22.839], [-15.654, -3.266, 22.839], [-13.234, -2.275, 22.839], [-10.813, -1.284, 22.839], [-8.392, -0.293, 22.839], [-5.972, 0.698, 22.839]]}, "structure_relaxed_by_DFT": {"cell_angstrom": [[-2.028, 4.954, 0.0], [-12.102, -4.954, 0.0], [0.0, 0.0, 28.339]], "elements": ["O", "O", "O", "La", "La", "Al", "Al", "O", "O", "O", "O", "O", "O", "La", "La", "Al", "Al", "O", "O", "O", "O", "O", "O", "La", "La", "Al", "Al", "O", "O", "O", "O", "O", "O", "La", "La", "Al", "Al", "O", "O", "O", "O", "O", "O", "La", "La", "Al", "Al", "O", "O", "O", "O", "O", "O", "La", "La", "Al", "Al", "O", "O", "O", "Ir", "Ir", "Ir", "Ir", "Ir", "Ir", "Ir", "Ir", "Ir", "Ir", "Ir", "Ir", "Ir", "Ir", "Ir", "Ir", "Ir", "Ir", "Ir", "Ir", "Ir", "Ir", "Ir", "Ir", "Ir", "Ir", "Ir", "Ir", "Ir", "Ir", "Ir", "Ir", "Ir", "Ir", "Ir", "Ir", "Ir", "Ir", "Ir", "Ir"], "positions_angstrom": [[-9.143, -3.412, 5.501], [-4.887, 3.45, 5.5], [-2.165, 1.704, 6.619], [-9.204, 1.975, 6.414], [-1.154, -0.43, 6.414], [-4.099, -1.662, 6.667], [-12.167, 0.79, 6.666], [-8.427, -0.256, 6.62], [-12.676, -0.862, 6.94], [-5.618, -0.837, 6.94], [-6.52, 1.701, 7.312], [-11.534, -3.302, 7.31], [-11.018, 1.032, 8.05], [-4.028, 1.285, 8.011], [-10.05, -1.262, 8.011], [-1.026, 2.49, 7.869], [-7.066, -0.016, 7.87], [-3.108, -1.03, 8.05], [-7.554, -1.738, 8.636], [-2.582, 3.373, 8.636], [-1.46, 0.888, 8.992], [-8.498, 0.82, 8.993], [-5.961, 0.223, 9.473], [-11.146, -4.558, 9.594], [-7.12, 2.866, 9.595], [-10.082, 1.654, 9.596], [-2.006, -0.817, 9.596], [-12.173, -1.861, 9.473], [-4.518, 2.408, 10.194], [-9.612, -2.408, 10.194], [-10.573, 0.057, 10.507], [-3.463, -0.018, 10.519], [-2.971, 4.35, 11.181], [-7.997, -0.39, 11.008], [-1.996, 2.08, 11.069], [-5.042, 0.833, 11.074], [-11.129, -1.661, 11.06], [-7.131, -2.695, 11.125], [-11.623, -3.364, 11.656], [-6.648, 1.623, 11.633], [-5.524, -0.757, 11.97], [-12.585, -0.906, 11.962], [-10.104, -1.431, 12.763], [-3.056, -1.176, 12.757], [-11.123, 1.208, 12.615], [-14.097, -0.022, 12.75], [-6.029, -2.47, 12.702], [-4.134, 1.483, 12.722], [-8.643, 0.782, 13.274], [-1.504, 0.9, 13.344], [-2.471, 3.334, 13.686], [-7.489, -1.641, 13.551], [-6.747, 2.67, 13.982], [-12.073, -2.123, 14.221], [-6.049, 0.466, 14.182], [-8.927, -0.79, 13.943], [-2.916, 1.668, 14.121], [-10.88, -4.246, 13.996], [-3.755, 0.296, 14.915], [-9.899, -0.895, 15.379], [-14.975, -1.543, 16.944], [-12.577, -0.56, 17.031], [-10.155, 0.497, 16.91], [-7.699, 1.426, 16.983], [-17.383, -2.536, 16.994], [-15.948, 0.972, 16.985], [-13.573, 1.925, 17.058], [-11.13, 2.867, 16.923], [-8.724, 3.922, 16.994], [-18.383, -0.066, 16.888], [-16.682, -0.79, 18.858], [-14.271, 0.189, 18.903], [-11.828, 1.186, 18.871], [-9.433, 2.174, 18.842], [-6.996, 3.18, 18.844], [-15.67, -3.266, 18.854], [-13.26, -2.283, 18.88], [-10.828, -1.284, 18.87], [-8.4, -0.294, 18.869], [-5.972, 0.691, 18.842], [-14.965, -1.537, 20.841], [-12.545, -0.546, 20.841], [-10.124, 0.445, 20.841], [-7.704, 1.436, 20.841], [-17.386, -2.527, 20.841], [-15.979, 0.94, 20.841], [-13.559, 1.931, 20.841], [-11.138, 2.922, 20.841], [-8.718, 3.913, 20.841], [-18.4, -0.05, 20.841], [-16.682, -0.794, 22.758], [-14.262, 0.197, 22.758], [-11.841, 1.188, 22.758], [-9.421, 2.179, 22.758], [-7.0, 3.17, 22.758], [-15.668, -3.271, 22.758], [-13.248, -2.28, 22.758], [-10.827, -1.289, 22.758], [-8.407, -0.298, 22.758], [-5.986, 0.693, 22.758]]}, "notes_on_the_results": {"warnings": ["The ceramic's top, from which the height is taken, is at its highest O, and 0.23 Å above the bare face's. Of the atoms in its outer 1 Å, 1 of 2 O has risen by 0.23 Å and 1 of 2 O has sunk by 0.23 Å. The rest have kept their heights within 0.1 Å."]}, "run_times": ["search of a film's placings with PET-MAD (100 atoms): 77 s on 16 vCPUs (AMD EPYC).", "r²SCAN+rVV10 relaxation of a slab, 5 runs (40 to 100 atoms): 75 to 230 s each on 16 vCPUs (AMD EPYC, Intel Xeon).", "r²SCAN+rVV10 levels of a slab (100 atoms): 67 s on 16 vCPUs (AMD EPYC)."]}